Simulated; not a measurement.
{"formula": "La2YMg", "space_group": "P4/mmm", "property": "relaxed structure and formation energy", "method": {"name": "r²SCAN", "program": "dft", "known_error": "On alloys and other crystals with few anions or none in our tests, it missed measured formation enthalpies by 0.05 eV per atom and volumes by 1.5% on average. Its competing phases and elements may have used any of our builds. Put on one zero, their energies agreed within 0.13 meV per atom in nine of ten, but about one magnetic run in fifty ended in another state."}, "notes": ["The hull is built from a list of measured and predicted phases of these elements, in the same method. Most of those were relaxed by a learned potential and then loosely by DFT, which in a few left the potential's cell as it was.", "In our tests the cohesive energies of 22 transition metals missed by 0.4 eV per atom on average, and a compound carries its elements' errors in proportion.", "The states at the Fermi level are averaged over about 0.1 eV.", "The formation energy is relative to double hcp La, hcp Y (ferromagnetic in r²SCAN, unlike the real metal; the moments lower that metal by about 40 meV per Y atom) and hcp Mg.", "r²SCAN can give a metal moments that are too large, or that the real one lacks, and can choose the wrong order."], "caution": "Some of these results are doubtful; see the notes after them.", "values": {"formation_energy_eV_per_atom": -0.034, "energy_above_hull_meV_per_atom": 35, "cohesive_energy_eV_per_atom": 3.46, "band_gap_eV": 0.0, "states_at_fermi_level_per_eV_per_atom": 1.01, "unenhanced_sommerfeld_coefficient_mJ_per_K2_per_mol_of_atoms": 2.38, "density_g_per_cm3": 4.76, "volume_Å3_per_atom": 34.1, "magnetic_order": "antiferromagnetic", "kind_of_order_is_decided_in_this_method": true, "net_moment_μB_per_formula_unit": 0.0, "dimensions_of_bonding": 3, "is_polar": false, "nearest_neighbours_Å": {"La–Mg": 3.44, "La–Y": 3.67}, "neighbours": {"La": "4 Mg at 3.44 Å, 4 Y at 3.67 Å and 4 La at 3.90 Å", "Y": "8 La at 3.67 Å and 4 Y at 3.90 Å", "Mg": "8 La at 3.44 Å"}, "shortest_distances_of_other_pairs_Å": {"Mg–Mg": 3.9}, "lowest_mixture_of_other_formulas": [{"formula": "La4Mg", "space_group": "I4/mmm", "share_of_atoms": 0.417, "formation_energy_eV_per_atom": -0.065, "structure_is_from": "the Materials Project"}, {"formula": "LaMg", "space_group": "Pm-3m", "share_of_atoms": 0.333, "formation_energy_eV_per_atom": -0.125, "structure_is_from": "the Materials Project"}, {"formula": "Y", "share_of_atoms": 0.25}], "energy_above_that_mixture_meV_per_atom": 35}, "structure": {"cell": {"a": 3.902, "c": 8.958}, "sites": [["La", "2g", 0, 0, 0.2702], ["Y", "1c", 0.5, 0.5, 0], ["Mg", "1d", 0.5, 0.5, 0.5]], "relaxed_in": "r²SCAN", "before_relaxation": {"source": "a calculated one from the Alexandria database", "space_group": "P4/mmm", "cell": {"a": 3.835, "c": 9.057}, "sites": [["La", "2g", 0, 0, 0.2702], ["Y", "1c", 0.5, 0.5, 0], ["Mg", "1d", 0.5, 0.5, 0.5]]}}, "notes_on_the_results": {"notes": ["DFT reaches this structure both by itself and after a learned potential has taken the relaxation's first steps. No distortion of lower symmetry was looked for, except any that an order of spins or orbitals brings, so the crystal may be unstable against one.", "Another structure of this formula, one from Alexandria in space group I4/mmm, lies 19 meV per atom below the crystal. That structure has a formation energy of −0.053 eV per atom and 33.5 Å³ per atom, and is listed with 8 atoms in its primitive cell. On its own mesh of k-points, that structure's gap is zero in r²SCAN.", "In its magnetic order, a distortion shifts atoms by up to 0.02 Å, which is averaged out in the structure that is given."]}, "run_times": {"relaxation_and_ground_state": ["The learned potential PET-MAD, first guess at the structure, which DFT may not use (4 atoms): 10 s on 4 vCPUs (AMD EPYC).", "r²SCAN single point, 36 runs: from 6 s (4 atoms, 294 k-points, light settings) to 44 s (8 atoms, 196 k-points, spin-polarised, light settings) on 4 vCPUs (Intel Xeon), summing to 12 min.", "r²SCAN single point, 7 runs (spin-polarised): from 7 s (16 atoms, 98 k-points, light settings) to 1.8 min (16 atoms, 392 k-points) on 16 vCPUs, summing to 4.4 min.", "r²SCAN relaxation, 5 runs (4 atoms): from 9 s (294 k-points, 2 steps) to 41 s (294 k-points, spin-polarised, 5 steps) on 4 vCPUs (Intel Xeon), summing to 2.1 min.", "r²SCAN relaxation, 7 runs: from 19 s (4 atoms, 1,568 k-points, 5 steps) to 3.7 min (16 atoms, 392 k-points, spin-polarised, 5 steps) on 16 vCPUs, summing to 11 min.", "r²SCAN single point with band energies (16 atoms, 392 k-points, bands at 77 k-points, spin-polarised): 53 s on 16 vCPUs (AMD EPYC).", "Together these used 5.3 vCPU-hours."]}}